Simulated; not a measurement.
{"formula": "SrIrTeO6", "space_group": "P-31c", "property": "electric field gradients and quadrupole couplings", "method": {"name": "r²SCAN", "program": "dft", "known_error": "These runs use the DFT code's usual PAW data, as the ground state did."}, "notes": ["The gradients are for atoms at rest. Vzz is the tensor's principal value of largest size. A coupling is the size of eQVzz/h, for the isotope's tabulated quadrupole moment Q (Stone, IAEA, INDC(NDS)-0833, 2021).", "Spin–orbit coupling is left out, which can move the gradients at and beside Ir and Te. In our tests it moved some heavy elements' by next to nothing, and Bi's in Bi₂Se₃ by over half.", "The gradient at Ir depends on how its open d shell is filled, which spin–orbit coupling, left out here, can change. In our tests on four salts of Fe with nearly degenerate d orbitals, the splittings were mostly 1.6 to 3 times too large.", "The remaining notes are on the crystal's structure and ground state.", "The magnetic orders were compared without spin–orbit coupling, which is strong on Ir, and can change which is lowest.", "r²SCAN can choose the wrong magnetic order, or give one to a crystal that really has none."], "caution": "The crystal's structure or ground state is in some doubt; see the notes after the results.", "structure": {"cell": {"a": 5.256, "c": 10.735}, "sites": [["Sr", "2b", 0, 0, 0], ["Ir", "2c", "1/3", "2/3", 0.25], ["Te", "2d", "2/3", "1/3", 0.25], ["O", "12i", 0.007, 0.3754, 0.6496]], "relaxed_in": "r²SCAN", "starting_structure": "a calculated one from the Alexandria database"}, "values": {"sites": {"Sr": {"Vzz_1e21_V_per_m2": -5.3, "asymmetry": 0.41, "isotope": "87Sr", "quadrupole_coupling_size_MHz": 39.1, "highest_NQR_line_MHz": 6.42}, "Ir": {"Vzz_1e21_V_per_m2": -31.0, "asymmetry": 0.31, "Vzz_axis": "at 85° to its shortest bond (to O)", "isotope": "191Ir", "quadrupole_coupling_size_MHz": 611, "highest_NQR_line_MHz": 310}, "Te": {"Vzz_1e21_V_per_m2": 10.1, "asymmetry": 0.09}, "O": {"Vzz_1e21_V_per_m2": -11.8, "asymmetry": 0.76, "isotope": "17O", "quadrupole_coupling_size_MHz": 7.27, "highest_NQR_line_MHz": 2.0}}}, "ground_state": {"method": "r²SCAN", "program": "dft", "energy_above_hull_meV_per_atom": 28, "magnetic_order": "antiferromagnetic", "kind_of_order_is_decided_in_this_method": false}, "notes_on_the_results": {"notes": ["By Löwdin's projections in the DFT code, Ir's d orbitals hold 6.98 electrons, and dxy + dx²−y² − (dxz + dyz)/2 − dz² is −0.55, with z along the axis of Vzz. These counts move charge from anions to cations, so they compare only between sites with like neighbours, and to about 0.03 electron. A positive imbalance makes Vzz more positive, but uneven p orbitals, which aren't counted, often outweigh it.", "The gradient at Ir is less sure than the known error says.", "The gradients are those of the magnetic state, whose order, uneven filling of the orbitals or slight distortion can give a site a gradient or an asymmetry that the structure's symmetry forbids. Where it makes a site's atoms differ, the largest is given. Vzz runs from −11.8 to +8.3 at O. An NQR line leaves out the hyperfine field of that order, which would split it.", "The remaining notes are on the crystal's structure and ground state.", "The magnetic order is undecided, since the lowest states are too close to rank with confidence.", "The gap depends on the order: in r²SCAN and on the same k-points, another state, with a net moment of 1.0 μB per formula unit, has a gap that is 0.10 eV narrower.", "A distortion to a lower symmetry strains the crystal by up to 1.5% and shifts atoms by up to 0.05 Å, which is averaged out in the structure that is given.", "Without a U, the gap in r²SCAN of a compound with moments on an open d shell can be several times too narrow.", "We don't give the band gap with spin–orbit coupling, which is in doubt."]}, "run_times": {"this_property": ["r²SCAN single point with electric field gradients (18 atoms, 147 k-points, spin-polarised): 78 s on 4 vCPUs (Intel Xeon).", "r²SCAN single point (18 atoms, 147 k-points, spin-polarised): 54 s on 16 vCPUs (AMD EPYC).", "Together these used 20 vCPU-minutes."]}}